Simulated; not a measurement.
{"formula": "YMg2In", "space_group": "F-43m", "property": "optical response and colour of a metal", "method": {"name": "r²SCAN", "program": "dft", "known_error": "In our tests on 21 metals, its reflectance near 633 nm missed the measured one by 4 percentage points in the median, but by 19 to 28 in copper, TiN and AuAl₂, and in an earlier test by 38 in VN."}, "notes": ["The spectrum is that of independent particles, without local fields or spin–orbit coupling. The free electrons' damping isn't calculated, but taken as 0.1 eV. The transitions between bands are smeared by 0.1 eV, and their lifetimes, which would smooth peaks and dips, are left out.", "A reflectance is a flat surface's at normal incidence, and the colour is that of its mirror reflection in daylight. They and ε are means over polarisations. The film is free-standing and has that mean ε, and the sunlight is AM1.5G. The sphere is far smaller than the wavelength, and a value for a range is a mean over photon energy.", "The lowest plasmon is taken as the first energy at which ε₁ rises through zero with an ε₂ under 2, or under 5 if that zero is sharp. The strongest peak of energy loss can lie far higher. Over 8 eV ε₁ often grazes zero, so the plasmon can be many eV wide, and another zero could have counted. Its energy hasn't been tested against measurement."], "caution": "The crystal's structure or ground state is in some doubt; see the notes after the results.", "structure": {"cell": {"a": 7.267}, "sites": [["Y", "4a", 0, 0, 0], ["Mg", "4b", 0.5, 0.5, 0.5], ["Mg", "4c", 0.25, 0.25, 0.25], ["In", "4d", 0.75, 0.75, 0.75]], "relaxed_in": "r²SCAN", "starting_structure": "a calculated one from the Open Quantum Materials Database"}, "values": {"unscreened_plasma_energy_of_free_electrons_eV": 3.35, "lowest_plasmon_eV": 11.63, "interband_onset_eV": null, "reflectance_percent": {"450 nm": 64, "550 nm": 61, "633 nm": 57, "650 nm": 56}, "permittivity_at_633_nm": {"ε1": 7.1, "ε2": 31}, "interband_ε2": {"0.5 eV": 77, "0.75 eV": 90, "1 eV": 37, "1.25 eV": 15, "1.5 eV": 14, "2 eV": 31, "3 eV": 15, "5 eV": 3.8}, "colour_CIELAB": {"L*": 82, "a*": -2, "b*": -3, "C*": 4}, "sunlight_absorbed_by_an_opaque_piece_percent": 38, "daylight_through_a_10_nm_film_percent": 14, "absorption_of_a_small_sphere_in_water_um2_per_um3": {"400 to 700 nm": 11, "700 to 1350 nm": 6.4}, "mean_interband_ε2_from_800_to_2500_nm": 47}, "ground_state": {"method": "r²SCAN", "program": "dft", "energy_above_hull_meV_per_atom": 114, "magnetic_order": "none"}, "notes_on_the_results": {"notes": ["The mean ε₁ first rises through zero at 0.35 eV, but with an ε₂ of 75 that is too damped to count as a plasmon. The lowest zero that is sharp, or has little loss, is the plasmon at 11.63 eV.", "Up to 8 eV, the mean ε₂ of the transitions between bands has local peaks of 105 at 0.6 eV and 30 at 2.1 eV. It is already over 1 at 0.3 eV, the lowest energy that is looked at, so no onset is given. A clear window, in which it stays under 1 just above the plasmon, is looked for only where the plasmon lies under 5 eV.", "Between 0.5 and 5 eV, a small sphere of it in water absorbs with its most prominent peak at 1.40 eV, where its cross-section for each volume is 11 μm² per μm³ and ε is −2.0 + 14i. By 5 eV that cross-section has risen further, to 106. The sphere's plasmon needs ε₁ near −3.5 and a small ε₂.", "The remaining notes are on the crystal's structure and ground state.", "Another structure of this formula, one from Alexandria in space group P4/mmm, lies 70 meV per atom below the crystal."]}, "run_times": {"this_property": ["r²SCAN single point with independent-particle optics (4 atoms, 9×9×9 k-mesh, 56 bands, k·p interpolation between the k-points): 33 s on 4 vCPUs (Intel Xeon)."]}}